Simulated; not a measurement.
{"material": "MoSSe (S–Mo–Se from the bottom) on WSe₂, parallel", "series": ["One layer on WSe₂, parallel, on a common lattice: the upper layer changes", "MoSSe (S–Mo–Se from the bottom) on one layer, parallel, on a common lattice: the lower layer changes"], "method": "Plane-wave PAW DFT in VASP, with static nuclei and a dipole correction, for a free-standing stack. It's relaxed in r²SCAN+rVV10 at 380 eV and 12×12 k-points, and again in each of rev-vdW-DF2, optB86b-vdW and LDA, on that method's own lattice. The layers are strained to one lattice, at which their tensions cancel, so there is no moiré. HSE06-D3(BJ) gives single points on the r²SCAN+rVV10 structures, at 350 eV and 9×9 k-points. The RPA is a single point on PBEsol's orbitals at the r²SCAN+rVV10 structures, at 350 eV and 6×6 k-points in a cell 21 Å high, extrapolated from a response of up to 150 eV, without its long-wave term. Levels are generalised Kohn–Sham ones, on the mesh and the lines of symmetry, or for HSE06 on its mesh and at the main method's edges and valleys. Spin–orbit coupling is left out unless it's named, and starts with spin were tried in r²SCAN+rVV10. Each layer's type of structure is assumed, and it may never have been made in that form. The whole upper layer is shifted along the cell's long diagonal, and at each shift only its mean place in the plane is held. Each stacking keeps its symmetry, which in the hollows is threefold. Barriers and stresses are read from a Fourier series through those energies and slopes. Real bilayers switch by moving their walls, so the barrier gives no coercive field. The FFT grids are set by hand, so that compared runs share them, and VASP warns wherever one is under its accurate size.", "definitions": "In the eclipsed stacking the facing anions lie over each other, and the hollow ones are a third and two thirds of the cell's long diagonal from it. A stacking's letters are its planes' sites from the bottom, with capitals for the anions and a space between layers. Two layers are parallel if the sites run the same way from the first plane of each to its second. The binding energy is against the layers alone on the same lattice, per area of one interface, and a spacing is between the facing planes of atoms. The potential's step is the electrostatic potential in the vacuum above less that below, and so is positive where the dipole points up. An electron's vacuum level is that much higher below than above. The polarisation is the dipole per area, which is ε₀ times the step. The moved electrons are those that cross the middle of a gap as the layers are put together.", "known_errors": ["Against measurements, r²SCAN+rVV10's mean absolute error, as a share of their mean, is 16% for the steps of BN's and four dichalcogenides' parallel stacks of 2 to 6 layers (chiefly Wang et al., arXiv:2108.07659, and Cao et al., arXiv:2407.20303; 14 values, mostly too low; 18% in changes between like cases, with 13 of 16 the right way; mark met); 2.8% for a BN bilayer's steps up to 1.7 GPa (arXiv:2609.30491; 5 values, mostly too high; 13% in changes between like cases, with 10 of 10 the right way; mark met); 6% for the splittings at K between the layers of WSe₂ (2 values; 36% in changes between like cases, with 1 of 1 the right way; mark met); 7% for bilayers' shear modes (10 values, mostly too low; 29% in changes between like cases, with 4 of 4 the right way; mark met); 6% for their breathing modes (7 values, mostly too low; 48% in changes between like cases, with 5 of 5 the right way; mark met); 51% for a shear wall's width in WS₂ (Weston et al., arXiv:1911.12664, who don't define it; 1 value, too high; mark missed); 0.3% for hexagonal layers' lattice constants, against their bulk crystals' (11 values, mostly too high; 2.2% in changes between like cases, with 53 of 53 the right way; mark met); 1.6% for the distances between layers' middles, against their bulk crystals' (13 values, mostly too high; 3.4% in changes between like cases, with 67 of 67 the right way; mark met). The marks are our own, and were set beforehand.", "Barriers and binding energies weren't checked against measurements. In an early sample of these bilayers, the bridge's energy differs from the RPA's by 6% (40 cases, and 30% at worst) in r²SCAN+rVV10, and by 77% (40 cases, mostly above, and 124% at worst) in HSE06-D3(BJ). Neither the RPA nor HSE06-D3(BJ) has its own spacings, on which that energy depends steeply.", "The LDA has no long-range dispersion. Its binding energies in an early sample of bilayers differ from r²SCAN+rVV10's by 34% (144 cases, mostly below, and 50% at worst).", "In an early sample, Quantum ESPRESSO differs from VASP by 7% (47 cases, mostly below, and at worst −9.9 against +1.9 mV) in the step, and 11% (56 cases, mostly below, and 18% at worst) in the bridge's energy. Each such percentage is the sum of the differences' sizes over the sum of the values'. A later case can differ by more than the sample's worst.", "A Janus layer's own step differs between the codes through Quantum ESPRESSO's potentials, which were made for PBE. In one MoSSe layer its step is 11% under VASP's with PseudoDojo's and 5% over with SG15's, while harder potentials move VASP's by under 2%.", "Band edges and gaps weren't checked against measurements. These methods' gaps, HSE06's included, are usually under a free layer's quasiparticle gap."], "layers_from_the_bottom": [{"layer": "WSe₂", "structure": "trigonal prismatic (H)", "r²SCAN+rVV10": {"own_lattice_constant_A": 3.303, "strain_percent": -1.04, "size_of_its_own_step_V": 0.0}}, {"layer": "MoSSe (S–Mo–Se from the bottom)", "structure": "trigonal prismatic (H)", "r²SCAN+rVV10": {"own_lattice_constant_A": 3.236, "strain_percent": 1.03, "size_of_its_own_step_V": 0.732}}], "symmetry": "The two hollow stackings aren't related by symmetry, so they can differ in energy, and their dipoles needn't be opposite.", "lattice_constant_A": {"r²SCAN+rVV10": 3.269, "rev-vdW-DF2": 3.263, "optB86b-vdW": 3.26, "LDA": 3.216}, "binding_energy_in_the_lower_hollow_meV_per_A2": {"r²SCAN+rVV10": 21.99, "LDA": 13.91}, "stackings": {"first hollow": {"sites": "AbA BcB", "spacing_A": {"r²SCAN+rVV10": 3.147, "rev-vdW-DF2": 3.043, "optB86b-vdW": 3.059, "LDA": 2.911}, "potential's_step_mV": {"r²SCAN+rVV10": 555.3, "rev-vdW-DF2": 523.0, "optB86b-vdW": 532.7, "LDA": 457.6, "HSE06-D3(BJ)": 631.7}, "upward_force_left_on_the_upper_layer_eV_per_A_per_cell": {"HSE06-D3(BJ)": -0.151}, "electrons_moved_up_1e12_per_cm2": {"r²SCAN+rVV10": [5.57]}, "shear_mode_of_rigid_layers_per_cm": {"r²SCAN+rVV10": 17.5, "rev-vdW-DF2": 19.2, "optB86b-vdW": 18.8, "LDA": 22.0}, "breathing_mode_of_rigid_layers_per_cm": {"r²SCAN+rVV10": 28.8, "rev-vdW-DF2": 30.3, "optB86b-vdW": 29.7, "LDA": 31.5}, "gap_eV": {"r²SCAN+rVV10": 0.748, "rev-vdW-DF2": 0.74, "rev-vdW-DF2 with spin–orbit coupling": 0.508, "optB86b-vdW": 0.736, "LDA": 0.778, "HSE06": 0.995}, "valence_and_conduction_edges_against_the_vacuum_above_eV": {"r²SCAN+rVV10": [-4.75, -4.002], "rev-vdW-DF2": [-4.759, -4.019], "rev-vdW-DF2 with spin–orbit coupling": [-4.532, -4.024], "optB86b-vdW": [-4.696, -3.96], "LDA": [-4.727, -3.948], "HSE06": [-4.814, -3.818]}, "their_places": {"r²SCAN+rVV10": ["K, with 100% and 0% on the layers from the bottom", "K, with 0% and 100% on the layers from the bottom"], "rev-vdW-DF2 with spin–orbit coupling": ["K, with 100% and 0% on the layers from the bottom", "K, with 0% and 100% on the layers from the bottom"], "HSE06": ["K, with 100% and 0% on the layers from the bottom", "K, with 0% and 100% on the layers from the bottom"]}}, "second hollow": {"sites": "AbA CaC", "energy_over_the_first_hollow_meV_per_cell": {"r²SCAN+rVV10": 6.7, "optB86b-vdW": 8.24, "LDA": 11.81, "HSE06-D3(BJ)": 11.81, "RPA@PBEsol": 12.22}, "spacing_A": {"r²SCAN+rVV10": 3.19, "rev-vdW-DF2": 3.098, "optB86b-vdW": 3.119, "LDA": 2.987}, "potential's_step_mV": {"r²SCAN+rVV10": 670.0, "rev-vdW-DF2": 654.4, "optB86b-vdW": 658.7, "LDA": 630.4, "HSE06-D3(BJ)": 739.6}, "upward_force_left_on_the_upper_layer_eV_per_A_per_cell": {"HSE06-D3(BJ)": -0.145}, "electrons_moved_up_1e12_per_cm2": {"r²SCAN+rVV10": [1.94]}, "shear_mode_of_rigid_layers_per_cm": {"r²SCAN+rVV10": 15.6, "rev-vdW-DF2": 16.6, "optB86b-vdW": 16.1, "LDA": 18.3}, "breathing_mode_of_rigid_layers_per_cm": {"r²SCAN+rVV10": 28.7, "rev-vdW-DF2": 29.7, "optB86b-vdW": 28.9, "LDA": 30.0}, "gap_eV": {"r²SCAN+rVV10": 0.632, "rev-vdW-DF2": 0.606, "optB86b-vdW": 0.609, "LDA": 0.748, "HSE06": 0.886}, "valence_and_conduction_edges_against_the_vacuum_above_eV": {"r²SCAN+rVV10": [-4.631, -3.999], "rev-vdW-DF2": [-4.622, -4.015], "optB86b-vdW": [-4.565, -3.956], "LDA": [-4.692, -3.943], "HSE06": [-4.701, -3.815]}, "their_places": {"r²SCAN+rVV10": ["K, with 99% and 1% on the layers from the bottom", "K, with 0% and 100% on the layers from the bottom"], "rev-vdW-DF2 with spin–orbit coupling": ["K, with 99% and 1% on the layers from the bottom", "K, with 0% and 100% on the layers from the bottom"], "HSE06": ["K, with 100% and 0% on the layers from the bottom", "K, with 0% and 100% on the layers from the bottom"]}}, "bridge": {"sites": "midway between the hollows", "energy_over_the_first_hollow_meV_per_cell": {"r²SCAN+rVV10": 18.81, "LDA": 26.39, "HSE06-D3(BJ)": 33.26, "RPA@PBEsol": 22.39}, "spacing_A": {"r²SCAN+rVV10": 3.269, "LDA": 3.096}, "potential's_step_mV": {"r²SCAN+rVV10": 623.3, "LDA": 564.0, "HSE06-D3(BJ)": 696.4}, "upward_force_left_on_the_upper_layer_eV_per_A_per_cell": {"HSE06-D3(BJ)": -0.135}}, "eclipsed": {"sites": "AbA AbA", "energy_over_the_first_hollow_meV_per_cell": {"r²SCAN+rVV10": 76.02, "optB86b-vdW": 78.48, "LDA": 80.39, "HSE06-D3(BJ)": 140.5}, "spacing_A": {"r²SCAN+rVV10": 3.783, "rev-vdW-DF2": 3.695, "optB86b-vdW": 3.702, "LDA": 3.71}, "potential's_step_mV": {"r²SCAN+rVV10": 667.4, "rev-vdW-DF2": 652.2, "optB86b-vdW": 660.8, "LDA": 627.6, "HSE06-D3(BJ)": 736.0}, "upward_force_left_on_the_upper_layer_eV_per_A_per_cell": {"HSE06-D3(BJ)": -0.11}}}, "sliding_between_the_hollows": {"change_in_the_step_from_the_first_to_the_second_mV": {"r²SCAN+rVV10": 114.7, "rev-vdW-DF2": 131.3, "optB86b-vdW": 126.0, "LDA": 172.8, "HSE06-D3(BJ)": 107.8}, "half_the_change_in_polarisation_pC_per_m": {"r²SCAN+rVV10": 0.508, "rev-vdW-DF2": 0.581, "optB86b-vdW": 0.558, "LDA": 0.765, "HSE06-D3(BJ)": 0.477}, "methods_agree_on_that_change's_sign": "yes", "methods_agree_on_the_lower_hollow": "yes", "barrier_from_the_lower_hollow_meV_per_cell": {"r²SCAN+rVV10": 18.94, "LDA": 26.64}, "barrier_from_the_lower_hollow_meV_per_A2": {"r²SCAN+rVV10": 2.047, "LDA": 2.974}, "barrier_from_the_higher_hollow_meV_per_cell": {"r²SCAN+rVV10": 12.24, "LDA": 14.83}, "largest_shear_stress_out_of_the_lower_hollow_MPa": {"r²SCAN+rVV10": 519.0, "optB86b-vdW": 581.0, "LDA": 776.0}}, "r²SCAN+rVV10_along_the_long_diagonal": {"shift_from_the_eclipsed_stacking_A": [0.0, 0.944, 1.887, 2.359, 2.831, 3.303, 3.774, 4.718], "energy_meV_per_cell": [76.02, 48.82, 0.0, 10.04, 18.81, 14.2, 6.7, 49.69], "spacing_A": [3.783, 3.519, 3.147, 3.213, 3.269, 3.235, 3.19, 3.525], "potential's_step_mV": [667.4, 636.0, 555.3, 581.9, 623.3, 655.4, 670.0, 654.5]}, "second_code": {"method": "rev-vdW-DF2 in Quantum ESPRESSO, with PseudoDojo's norm-conserving potentials at 90 Ry, on VASP's structures", "bridge's_energy_over_the_first_hollow_meV_per_cell": {"Quantum ESPRESSO": 19.23}, "first_hollow's_step_mV": {"VASP": 523.0, "Quantum ESPRESSO": 462.6}}, "r²SCAN+rVV10_structure_in_the_first_hollow": {"cell_A": [[2.8308, -1.6344, 0.0], [2.8308, 1.6344, 0.0], [0.0, 0.0, 24.0]], "fractional_positions": {"Se": "0.0000 0.0000 0.2978; 0.0000 0.0000 0.4378; 0.3333 0.3333 0.7022", "W": "0.3333 0.3333 0.3678", "S": "0.3333 0.3333 0.5689", "Mo": "0.6667 0.6667 0.6321"}}, "run_times": ["rev-vdW-DF2 single point in Quantum ESPRESSO, 3 runs (6 atoms): 363 to 381 s each on 16 vCPUs (AMD EPYC, Intel Xeon)."]}